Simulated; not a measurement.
{"formula": "Y4Rh3Ga16", "space_group": "P4/mmm", "property": "optical response and colour of a metal", "method": {"name": "r²SCAN", "program": "dft", "known_error": "In our tests on 21 metals, its reflectance near 633 nm missed the measured one by 4 percentage points in the median, but by 19 to 28 in copper, TiN and AuAl₂, and in an earlier test by 38 in VN."}, "notes": ["The spectrum is that of independent particles, without local fields or spin–orbit coupling. The free electrons' damping isn't calculated, but taken as 0.1 eV. The transitions between bands are smeared by 0.1 eV, and their lifetimes, which would smooth peaks and dips, are left out.", "A reflectance is a flat surface's at normal incidence, and the colour is that of its mirror reflection in daylight. They and ε are means over polarisations. The film is free-standing and has that mean ε, and the sunlight is AM1.5G. The sphere is far smaller than the wavelength, and a value for a range is a mean over photon energy.", "The lowest plasmon is taken as the first energy at which ε₁ rises through zero with an ε₂ under 2, or under 5 if that zero is sharp. The strongest peak of energy loss can lie far higher. Over 8 eV ε₁ often grazes zero, so the plasmon can be many eV wide, and another zero could have counted. Its energy hasn't been tested against measurement."], "values": {"unscreened_plasma_energy_of_free_electrons_eV": 2.97, "least_unscreened_plasma_energy_over_polarisations_eV": 2.09, "polarisation_of_plasmon_and_onset": "across c", "lowest_plasmon_eV": 14.69, "interband_onset_eV": null, "reflectance_percent": {"450 nm": 58, "550 nm": 58, "633 nm": 60, "650 nm": 61}, "permittivity_at_633_nm": {"ε1": -0.07, "ε2": 31}, "interband_ε2": {"0.5 eV": 36, "0.75 eV": 28, "1 eV": 32, "1.25 eV": 35, "1.5 eV": 35, "2 eV": 29, "3 eV": 18, "5 eV": 9.2}, "plasmonic_quality_−ε1/ε2_at_633_nm": 0.0, "colour_CIELAB": {"L*": 81, "a*": 1, "b*": 1, "C*": 1}, "sunlight_absorbed_by_an_opaque_piece_percent": 41, "daylight_through_a_10_nm_film_percent": 16, "width_of_hyperbolic_range_eV": 0.0, "absorption_of_a_small_sphere_in_water_um2_per_um3": {"400 to 700 nm": 11, "700 to 1350 nm": 3.2}, "mean_interband_ε2_from_800_to_2500_nm": 33}, "structure": {"cell": {"a": 6.089, "c": 11.126}, "sites": [["Y", "4i", 0, 0.5, 0.1934], ["Rh", "1a", 0, 0, 0], ["Rh", "2e", 0, 0.5, 0.5], ["Ga", "2g", 0, 0, 0.2244], ["Ga", "2h", 0.5, 0.5, 0.1945], ["Ga", "4j", 0.2879, 0.2879, 0], ["Ga", "8r", 0.2483, 0.2483, 0.3808]], "relaxed_in": "r²SCAN", "starting_structure": "a guess, made by putting other elements into another crystal's structure, and relaxing or resizing it with learned potentials"}, "ground_state": {"method": "r²SCAN", "program": "dft", "energy_above_hull_meV_per_atom": 0, "magnetic_order": "none"}, "notes_on_the_results": {"notes": ["The free electrons' plasma energy is 2.97 eV (3.3 across c and 2.1 along c). The plasmon is given for light polarised across c, where the crystal conducts best. That polarisation's ε₁ first rises through zero at 0.56 eV, but with an ε₂ of 33 that is too damped to count as a plasmon. The lowest zero that is sharp, or has little loss, is the plasmon at 14.69 eV.", "Up to 8 eV, the mean ε₂ of the transitions between bands has a local peak of 37 at 1.7 eV. For light polarised across c, the ε₂ of the transitions between bands is already over 1 at 0.3 eV, the lowest energy that is looked at, so no onset is given. A clear window, in which it stays under 1 just above the plasmon, is looked for only where the plasmon lies under 5 eV.", "At 633 nm, by axis, ε is −0.39 + 31i across c and 0.58 + 30i along c.", "The absorption of a small sphere of it in water has no strong, clear peak between 0.5 and 5 eV, but rises to 58 μm² per μm³ by 5 eV. The sphere's plasmon needs ε₁ near −3.5 and a small ε₂.", "From 1.95 eV to 2.43 eV, ε₁ is negative for one polarisation and positive for another, and that is the widest of several such stretches. But to count as hyperbolic it has to be larger in size than ε₂ in both, and no such range is 0.05 eV wide. Within that stretch it comes nearest at 2.33 eV, where ε is −2.5 + 23i across c and 3.3 + 31i along c."]}, "run_times": {"this_property": ["r²SCAN single point with independent-particle optics (23 atoms, 150 k-points, 75-point k-mesh for the optics, 309 bands, k·p interpolation between the k-points): 4.9 min on 4 vCPUs (Intel Xeon)."]}}